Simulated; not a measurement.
{"formula": "Li2MgSi", "space_group": "P-43m", "property": "Seebeck coefficient against doping and temperature", "of": {"carriers": "electrons"}, "method": {"name": "Boltzmann equation at a constant relaxation time, on HSE06's bands with spin–orbit coupling, as our own script fitted them to its levels and r²SCAN's", "program": "The DFT code and BoltzTraP2 26.3.1", "known_error": "In our tests on 16 doped crystals with gaps under 1 eV in r²SCAN, it missed 66 measured coefficients by 20 μV/K in the median, and nine in ten by under 70."}, "notes": ["BoltzTraP2 interpolated the bands from 322 k-points that symmetry leaves distinct, and misses further points near the edges by about 2 meV.", "Each mass is that of one parabolic band with as many electrons and the same conductivity or Seebeck coefficient. Those are of the electrons alone, and count the undoped crystal's own among them.", "While one sign of carrier conducts, the coefficient depends on how the relaxation time changes with energy, and not on its length. The second set of values has scattering in proportion to the density of states, which in doped crystals missed measurements by more, nearly always falling short, and sometimes had the wrong sign.", "The highest power factor is sought among the dopings of 10¹⁷ to 10²¹ per cm³ that give the coefficient the carriers' own sign, and leave the Fermi level within 0.5 eV of the gap.", "Doping only moves the Fermi level in the static crystal's bands, which is crude at 10²¹ per cm³. Phonon drag and polarons are left out, and whether the crystal can be so doped or so heated isn't calculated.", "The remaining notes are on the crystal's structure and ground state.", "A real form can lie above another if it is made at high pressure or temperature. DFT can also misrank two forms, as r²SCAN puts rutile above anatase, and hcp Co above bcc."], "caution": "Some of these results are doubtful; see the notes after them.", "structure": {"cell": {"a": 6.348}, "sites": [["Li", "1a", 0, 0, 0], ["Li", "3d", 0.5, 0, 0], ["Li", "4e", 0.227, 0.227, 0.227], ["Mg", "1b", 0.5, 0.5, 0.5], ["Mg", "3c", 0, 0.5, 0.5], ["Si", "4e", 0.7526, 0.7526, 0.7526]], "relaxed_in": "r²SCAN", "starting_structure": "a calculated one from the Materials Project"}, "values": {"net_doping_per_cm3": [1e+18, 1e+19, 1e+20, 1e+21], "seebeck_coefficient_microvolt_per_K": {"300 K": [-506, -309, -127, -30], "600 K": [-76, -368, -197, -61], "900 K": [85, -84, -235, -91]}, "seebeck_coefficient_with_scattering_by_density_of_states_microvolt_per_K": {"300 K": [-468, -273, -101, -13], "600 K": [-277, -342, -160, -28], "900 K": [-98, -205, -196, -46]}, "conductivity_over_relaxation_time_1e18_per_ohm_m_s": {"300 K": [0.063, 0.63, 6.5, 59], "600 K": [0.18, 0.66, 6.4, 58], "900 K": [1.4, 1.5, 6.4, 57]}, "undoped_seebeck_coefficient_microvolt_per_K": {"300 K": 293, "600 K": 151, "900 K": 105}, "undoped_seebeck_coefficient_with_scattering_by_density_of_states_microvolt_per_K": {"300 K": -127, "600 K": -115, "900 K": -82}, "undoped_conductivity_over_relaxation_time_1e18_per_ohm_m_s": {"300 K": 0.00059, "600 K": 0.17, "900 K": 1.4}, "undoped_carriers_of_each_sign_per_cm3": {"300 K": 3400000000000000.0, "600 K": 1.1e+18, "900 K": 9.5e+18}, "fermi_level_above_the_conduction_band_bottom_eV": {"300 K": [-0.09, -0.02, 0.06, 0.34], "600 K": [-0.2, -0.1, 0.04, 0.34], "900 K": [-0.2, -0.17, -0.01, 0.32]}, "conductivity_mass_in_electron_masses": {"300 K": [0.45, 0.45, 0.44, 0.48], "600 K": [0.44, 0.44, 0.44, 0.49], "900 K": [0.45, 0.45, 0.45, 0.49]}, "seebeck_mass_in_electron_masses": {"300 K": [1.1, 1.1, 1.0, 1.0], "600 K": [1.0, 1.0, 1.0, 1.0], "900 K": [1.0, 1.0, 1.0, 1.1]}, "highest_power_factor_over_relaxation_time_1e10_W_per_m_K2_s": {"300 K": 10, "600 K": 27, "900 K": 48}, "doping_at_that_power_factor_per_cm3": {"300 K": 8e+19, "600 K": 2e+20, "900 K": 5e+20}, "seebeck_coefficient_at_that_power_factor_microvolt_per_K": {"300 K": -140, "600 K": -145, "900 K": -129}, "gap_of_these_bands_eV": 0.49}, "ground_state": {"method": "r²SCAN", "program": "dft", "energy_above_hull_meV_per_atom": 7, "magnetic_order": "none"}, "notes_on_the_results": {"notes": ["The bands are r²SCAN's, corrected by a fit to HSE06's own levels at 35 k-points. Near the edges the fit misses a point that is left out of it by about 1 meV, on average.", "The bands have a gap of 0.49 eV, against a gap of 0.36 eV in r²SCAN with spin–orbit coupling.", "Within 0.3 eV of their bottom, the conduction bands have minima at Γ (one valley, shared by 3 bands).", "The undoped crystal's own electrons and holes change the coefficient by 10 μV/K or more up to 10¹⁹ per cm³ at 600 K and up to 10²⁰ at 900 K, and the second set's often at heavier doping and lower temperature too. Those values, of which some even have their sign reversed, hang on the gap, and on giving electrons and holes the same relaxation time.", "The undoped values hang on the gap, and the coefficient above all on the assumption that electrons and holes have the same relaxation time. At 300, 600 and 900 K the two sets disagree even in its sign, so the bands alone don't settle it. At 300 K they hold only for a perfect crystal, since a real one's defects can outnumber so few carriers.", "The remaining notes are on the crystal's structure and ground state.", "The crystal lies 7 meV per atom above another structure of this formula, one from our own calculations in space group P6_3mc.", "In r²SCAN, a gap as narrow as this crystal's is often half the real one, or less."]}, "run_times": {"this_property": ["r²SCAN+SOC single point with band energies, 6 runs (16 atoms, 5×5×5 k-mesh): from 9 s (bands at 4 k-points) to 29 s (bands at 144 k-points) on 16 vCPUs (AMD EPYC), summing to 1.9 min.", "Gaussian-process model of a hybrid's correction to the bands, 3 runs: 2 to 3 s each on 4 vCPUs (AMD EPYC), summing to 7 s.", "HSE06+SOC single point with band energies, 2 runs (16 atoms, 3×3×3 k-mesh, light settings): 1.7 min (bands at 13 k-points) and 1.8 min (bands at 18 k-points) on 16 vCPUs (AMD EPYC).", "BoltzTraP2, band interpolation and Boltzmann transport (16 atoms, 24 bands, 322 irreducible k-points): 13 s on 4 vCPUs (AMD EPYC).", "BoltzTraP2, band interpolation and search for valleys (16 atoms, 24 bands, 322 irreducible k-points): 9 s on 4 vCPUs (AMD EPYC).", "Together these used 88 vCPU-minutes."]}}